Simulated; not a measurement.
{"formula": "SrLaCuSi3", "space_group": "Fmmm", "property": "electric field gradients and quadrupole couplings", "method": {"name": "r²SCAN", "program": "dft", "known_error": "In our tests on 74 crystals, 83 quadrupole couplings of various elements lay typically 10% from the measured ones, and within 25% four times in five, though small ones can be far off."}, "notes": ["The gradients are for atoms at rest. Vzz is the tensor's principal value of largest size. A coupling is the size of eQVzz/h, for the isotope's tabulated quadrupole moment Q (Stone, IAEA, INDC(NDS)-0833, 2021). A site's number counts its element's sites in the structure's order."], "caution": "Some of these results are doubtful; see the notes after them.", "values": {"sites": {"Sr": {"Vzz_1e21_V_per_m2": -0.5, "asymmetry": 0.25, "isotope": "87Sr", "quadrupole_coupling_size_MHz": 3.67, "highest_NQR_line_MHz": 0.609}, "La": {"Vzz_1e21_V_per_m2": 1.63, "asymmetry": 0.09, "isotope": "139La", "quadrupole_coupling_size_MHz": 8.1, "highest_NQR_line_MHz": 1.73}, "Cu": {"Vzz_1e21_V_per_m2": 4.88, "asymmetry": 0.04, "Vzz_axis": "along b", "isotope": "63Cu", "quadrupole_coupling_size_MHz": 26.0, "highest_NQR_line_MHz": 13.0}, "Si1": {"Vzz_1e21_V_per_m2": 2.62, "asymmetry": 0.04}, "Si2": {"Vzz_1e21_V_per_m2": 2.2, "asymmetry": 0.23}}}, "structure": {"cell": {"a": 8.169, "b": 9.062, "c": 14.191}, "sites": [["Sr", "8f", 0.25, 0.25, 0.25], ["La", "8h", 0, 0.2423, 0], ["Cu", "8i", 0, 0, 0.333], ["Si", "8i", 0, 0, 0.1668], ["Si", "16n", 0.2447, 0, 0.4167]], "relaxed_in": "r²SCAN", "starting_structure": "a calculated one from the Open Quantum Materials Database"}, "ground_state": {"method": "r²SCAN", "program": "dft", "energy_above_hull_meV_per_atom": 10, "magnetic_order": "none"}, "notes_on_the_results": {"notes": ["By Löwdin's projections, Cu's d orbitals hold 9.70 electrons, and dxy + dx²−y² − (dxz + dyz)/2 − dz² is −0.06, with z along the axis of Vzz. These counts move charge from anions to cations, so they compare only between sites with like neighbours, and to about 0.03 electron. A positive imbalance makes Vzz more positive, but uneven p orbitals, which aren't counted, often outweigh it.", "At Sr, La, Si1 and Si2, a coarser mesh of k-points may change the gradient by up to a quarter, or by 0.04 × 10²¹ V/m² where it is small."]}, "run_times": {"this_property": ["r²SCAN single point with electric field gradients, 2 runs (12 atoms): 9 s (360 k-points) and 16 s (720 k-points) on 16 vCPUs (AMD EPYC).", "r²SCAN single point (12 atoms, 360 k-points): 14 s on 16 vCPUs (AMD EPYC).", "Together these used 10 vCPU-minutes."]}}